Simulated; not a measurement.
{"formula": "C20H14O4", "space_group": "P-1", "property": "orbital make-up of the electronic states", "method": {"name": "r²SCAN+rVV10, with Löwdin's projections of the states", "program": "our DFT code", "known_error": "In our tests on 61 crystals, our DFT code and VASP agreed within 0.05 eV on a centre and 1 point on a share nine times in ten, but another choice of orbitals often changes a share by 10 to 60% of itself, and typically moves a centre by 0.1 eV, or by 0.3 for an early metal's d and 0.7 for a metal's p."}, "notes": ["Our DFT code projects the states on free atoms' orbitals, made orthogonal by Löwdin's method, and our own script averages over energy, so counts and shares are approximate.", "A shell's centre is the mean energy of the middle 80% of its filled states, over all its element's atoms, and its marks are the means around their 10% and 90% points. Its count includes its share of the bonds, so a formally empty shell has one too.", "What a shell has below the lowest energy that is counted, as in the 2s bands of N, O and F, is left out, so its count can be short.", "Energies are from the valence-band top, and states are counted down to −12 eV. A shell may have gaps between its marks, so its centre is a mean and needn't be a level. Weight in a distant band can pull a mark far out, and the centre too.", "The shares of the highest filled and the lowest empty state are means over any states that are degenerate with them. Those within 0.3 eV can differ, since a flatter band nearby can outweigh that state.", "The rest of the states lies in shells that aren't named, such as most elements' outer s, or in no orbital, as between the atoms.", "The remaining notes are on the crystal's structure and ground state.", "In a crystal of molecules, the gap in r²SCAN+rVV10 was typically 35 to 45% narrower than by G₀W₀ in our tests."], "caution": "The crystal's structure or ground state is in some doubt; see the notes after the results.", "values": {"filled_shells": {"C 2p": {"electrons_per_atom": 2.7, "centre_eV": -4.95, "lower_mark_eV": -9.6, "upper_mark_eV": -1.1}, "H 1s": {"electrons_per_atom": 0.7, "centre_eV": -5.37, "lower_mark_eV": -9.8, "upper_mark_eV": -3.0}, "O 2p": {"electrons_per_atom": 4.3, "centre_eV": -4.16, "lower_mark_eV": -8.2, "upper_mark_eV": -1.1}}, "shares_within_0.3_eV_of_the_valence_band_top_percent": {"C 2p": 74, "O 2p": 22, "H 1s": 3, "the rest": 1}, "shares_within_0.3_eV_of_the_conduction_band_bottom_percent": {"C 2p": 84, "O 2p": 12, "the rest": 3}, "shares_of_the_highest_filled_state_percent": {"C 2p": 72, "O 2p": 24, "H 1s": 3, "the rest": 1}, "shares_of_the_lowest_empty_state_percent": {"C 2p": 84, "O 2p": 13, "the rest": 3}}, "structure": {"cell": {"a": 7.427, "b": 7.882, "c": 12.426, "alpha": 77.15, "beta": 79.18, "gamma": 83.55}, "sites": [["C", "2i", 0.1208, 0.2964, 0.008], ["C", "2i", 0.1177, 0.2903, 0.8982], ["C", "2i", 0.041, 0.7826, 0.2422], ["C", "2i", 0.0329, 0.7707, 0.1313], ["C", "2i", 0.031, 0.7594, 0.9102], ["C", "2i", 0.1396, 0.6979, 0.5832], ["C", "2i", 0.1416, 0.7077, 0.4662], ["C", "2i", 0.2825, 0.3601, 0.0394], ["C", "2i", 0.1924, 0.8501, 0.3856], ["C", "2i", 0.1871, 0.8461, 0.2682], ["C", "2i", 0.1814, 0.8258, 0.0476], ["C", "2i", 0.2532, 0.9827, 0.5334], ["C", "2i", 0.2472, 0.9978, 0.4193], ["C", "2i", 0.1814, 0.8214, 0.9366], ["C", "2i", 0.3176, 0.1129, 0.5718], ["C", "2i", 0.3004, 0.1528, 0.3456], ["C", "2i", 0.3723, 0.2627, 0.4959], ["C", "2i", 0.3656, 0.2849, 0.3817], ["C", "2i", 0.3476, 0.8853, 0.1824], ["C", "2i", 0.4373, 0.4419, 0.2987], ["H", "2i", 0.0724, 0.261, 0.6926], ["H", "2i", 0.1027, 0.593, 0.4442], ["H", "2i", 0.0323, 0.751, 0.824], ["H", "2i", 0.2377, 0.4325, 0.1062], ["H", "2i", 0.2315, 0.3327, 0.8326], ["H", "2i", 0.3583, 0.4453, -0.0321], ["H", "2i", 0.3788, 0.251, 0.0681], ["H", "2i", 0.3304, 0.0929, 0.6592], ["H", "2i", 0.2942, 0.168, 0.2577], ["H", "2i", 0.297, 0.8672, 0.8734], ["H", "2i", 0.3393, 0.4995, 0.243], ["H", "2i", 0.4238, 0.3642, 0.5257], ["H", "2i", 0.434, 0.5947, 0.753], ["H", "2i", 0.4656, 0.5421, 0.34], ["O", "2i", 0.0937, 0.5758, 0.659], ["O", "2i", 0.1988, 0.8389, 0.6119], ["O", "2i", 0.3322, 0.8802, 0.0745], ["O", "2i", 0.5036, 0.0838, 0.8023]], "relaxed_in": "r²SCAN+rVV10", "starting_structure": "a measured one from the Crystallography Open Database"}, "ground_state": {"method": "r²SCAN+rVV10", "program": "our DFT code", "energy_above_hull_meV_per_atom": 202, "magnetic_order": "none"}, "notes_on_the_results": {"notes": ["The remaining notes are on the crystal's structure and ground state.", "The crystal's relaxation moved far from the starting structure.", "Its volume ends 10% smaller than in the measured structure from which it began. The calculation leaves out thermal and zero-point expansion."]}, "run_times": {"this_property": ["Our DFT code, r²SCAN+rVV10 single point with density of states (76 atoms, 48 k-points, 320-point k-mesh for the density of states): 6.6 min on 16 vCPUs (Intel Xeon)."]}}